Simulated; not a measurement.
{"material": "amorphous SiO₂/largely crystalline HfO₂ with an oxide layer of 50% Be and 50% La, at 3.6×10¹⁴ cations/cm²", "family": "thinner and thicker dipole layers between amorphous silica and largely crystalline hafnia", "design": {"dopant": "La", "codopant": "Be", "share": 50, "cations": 4}, "added_cations_1e14_per_cm2": {"Be": 1.81, "La": 1.81}, "method": "Learned potentials made this structure. NEP89 quenched the two films, and PET-MAD relaxed them, and then, with every mass set to 25 u, melted the middle of the stack at 5000 K, held it at 3200 K for 4.5 ps, cooled it to 1400 K in 9 ps and then to 100 K, and relaxed it. r²SCAN at 500 eV (PAW, Γ point, dipole correction) then relaxed it for up to 12 steps, towards 0.12 eV/Å. Atoms tagged 0 stayed where the potentials put them, and those tagged 2 moved as one body. The undoped stacks' and crystalline oxides' values were calculated beforehand in the DFT code, with the same PAW files. A threshold shift is the vacuum step of a blank, which is the same stack with a layer of HfO₂, less this stack's. The blank's layer has as many cations as this one. What HSE06 adds to the blank is taken from a blank with eight. No cell was tested for whether bonds still join the silica to the hafnia.", "check_against_measurements": "At this dose the method failed its check. With La, Al and Y, mean shifts from the blank were 0.165 V off, where predicting no shift gives 0.166, though the three came out in the measured order. From the stack with no layer, which wasn't the check's zero, they were 0.05 V off. The measured values were interpolated or scaled from other doses, and the other elements and quantities are unchecked at this one. No measured shift was compared for Be. Measured with La alone, in other stacks: −55 mV for each 10¹⁴/cm² (Suarez-Segovia et al., IEEE Electron Device Letters), and −0.35 V from a cap of unknown dose (Sato et al., VLSI Symposium 2008).", "limits": "There is no silicon channel, gate metal or fixed charge, and the layer was put at the interface by hand. The potentials have no explicit long-range electrostatics. PET-MAD's energies favour large dipoles more than r²SCAN's do, so it probably exaggerates differences between layers. The slab's free faces can set its gap. The melt's height is fixed by an assumed volume for each oxide, which the added thickness mostly repeats.", "note": "This is one small glass. Its step scatters from glass to glass by 0.6 to 1.2 V, depending on the layer, so only the mean of many is a prediction. A state's shares are as the DFT code divides it among the atoms, and another division would give other shares.", "zero_of_the_shifts": "The blank only adds HfO₂ to HfO₂, which should shift nothing, yet its vacuum step lies 0.21 ± 0.05 V from that of the stack with no layer, for an unknown cause. So the zero of these shifts is unsure by about that much, and those from the blank were mostly more negative than the measured ones.", "threshold_shift_of_all_cells_V": {"mean": -0.301, "standard_error": 0.077, "cells": 127, "mean_from_the_stack_with_no_layer": -0.089}, "r2SCAN": {"vacuum_step_hafnia_less_silica_eV": -0.694, "slab_gap_eV": 3.827, "highest_filled_state_shares": {"O": 0.95, "Si": 0.0, "Hf": 0.04, "La": 0.0, "Be": 0.0}, "lowest_empty_state_shares": {"O": 0.39, "Si": 0.0, "Hf": 0.59, "La": 0.02, "Be": 0.0}, "threshold_shift_V": -0.265, "largest_force_left_eV_per_angstrom": 0.117, "dopants": {"Be": {"effective_coordination_number": 3.37, "oxygen_bond_angstrom": 1.593, "share_of_its_oxygens_on_Si": 0.17, "share_of_its_oxygens_on_Hf": 1.0}, "La": {"effective_coordination_number": 6.02, "oxygen_bond_angstrom": 2.458, "share_of_its_oxygens_on_Si": 0.57, "share_of_its_oxygens_on_Hf": 0.71}}, "Si_O_Si_bridges": 43, "oxygens_on_one_Si": 10, "O_O_bonds": 0}, "structure_from_the_learned_potentials": {"cell_angstrom": [10.5, 10.5, 28.0], "elements": "O O O Si O O Si Si O O O O O O Si O O Si Si O O O Si O O Si Si Si Si O O O Si Si O O O O O O O O O Si O Si O O O O O O Si Si Si O Si O Si O Si O O Si O Si Si O O O O O O O Hf O O O Hf O O O Hf O O O O Hf Hf Hf O Hf Hf Hf O Hf Hf O Hf O Hf Hf O O O Hf Hf O O O O O Hf O O O Hf O O O Hf Hf O Hf O Hf Hf O O O O O O O O O Hf O O O O O O O La O O O O Be Be O La", "tags": "001010111011001110000110000011110101011110001100110011000111111100001100212122211211121222112121112111212212211112122212222121111112221122221212111111111", "positions_angstrom": [[1.993, 1.491, 9.067], [4.124, 2.274, 7.67], [4.589, 7.413, 13.54], [9.264, 4.665, 6.146], [8.78, 8.875, 10.417], [5.684, 2.677, 5.639], [6.155, 9.943, 8.94], [3.832, 3.923, 11.452], [0.083, 0.12, 11.393], [8.797, 4.752, 7.701], [6.949, 7.508, 15.393], [0.955, 5.962, 10.16], [2.145, 7.383, 8.13], [10.11, 0.345, 8.823], [6.71, 5.136, 11.077], [10.114, 9.694, 16.804], [3.617, 3.378, 9.949], [0.971, 0.713, 8.06], [4.201, 2.12, 6.065], [4.209, 0.537, 5.702], [8.827, 8.846, 6.156], [4.028, 2.681, 12.536], [10.146, 9.733, 10.109], [0.707, 1.694, 6.777], [6.186, 9.282, 6.135], [2.077, 8.446, 6.898], [9.853, 7.606, 6.466], [4.667, 9.713, 6.523], [3.332, 1.221, 13.074], [6.903, 9.367, 12.02], [7.679, 4.07, 11.891], [6.807, 4.754, 9.486], [0.854, 7.152, 9.095], [8.675, 2.876, 11.349], [7.365, 2.613, 7.77], [5.176, 4.846, 11.511], [4.688, 10.034, 8.112], [2.622, 8.854, 14.369], [2.256, 7.301, 12.114], [0.754, 8.576, 9.937], [3.914, 10.381, 12.519], [10.065, 7.369, 8.092], [2.804, 2.816, 5.492], [7.881, 3.848, 8.687], [6.013, 0.51, 10.165], [0.178, 1.186, 12.588], [1.689, 9.894, 7.502], [1.978, 3.761, 7.768], [0.202, 5.732, 12.743], [7.214, 6.694, 11.314], [3.549, 8.567, 6.222], [7.71, 10.076, 8.159], [6.708, 0.501, 11.64], [1.441, 5.93, 11.741], [2.926, 2.761, 8.637], [8.186, 3.61, 5.473], [1.425, 3.113, 6.383], [6.296, 8.462, 9.62], [8.733, 1.001, 15.042], [9.893, 0.525, 13.88], [7.344, 8.255, 10.843], [10.049, 2.646, 12.192], [8.038, 1.384, 11.407], [2.998, 7.436, 13.562], [9.304, 6.249, 5.729], [7.235, 2.443, 6.147], [7.643, 9.903, 6.548], [7.726, 0.898, 5.857], [8.916, 3.245, 9.798], [2.508, 4.712, 11.87], [0.268, 4.088, 5.813], [0.856, 7.983, 5.914], [8.328, 4.867, 22.474], [5.234, 2.56, 16.426], [1.783, 3.114, 22.098], [7.841, 10.165, 15.284], [8.325, 1.368, 22.47], [0.312, 10.115, 20.713], [9.698, 8.364, 21.0], [2.109, 5.238, 18.575], [9.958, 8.344, 18.924], [0.31, 3.116, 20.711], [0.888, 9.305, 15.288], [7.688, 2.24, 14.762], [3.619, 6.464, 16.91], [3.035, 10.122, 20.515], [1.912, 8.312, 18.731], [1.784, 10.115, 22.101], [1.784, 6.614, 22.094], [7.035, 6.614, 22.102], [10.249, 4.664, 18.835], [1.528, 3.354, 18.928], [4.45, 8.367, 20.997], [0.667, 9.972, 18.513], [3.078, 8.367, 22.467], [3.38, 8.433, 17.422], [8.439, 8.476, 16.453], [9.322, 6.683, 16.883], [7.031, 3.114, 22.099], [7.347, 8.928, 17.95], [0.455, 6.631, 18.19], [10.499, 6.164, 14.687], [0.635, 1.366, 22.527], [0.896, 5.198, 16.254], [3.078, 4.864, 22.465], [9.698, 1.365, 20.999], [5.951, 3.105, 18.266], [5.887, 8.369, 22.527], [5.56, 3.114, 20.709], [2.243, 2.632, 17.264], [2.17, 10.231, 16.914], [4.665, 8.576, 18.892], [3.604, 1.303, 16.805], [3.037, 6.616, 20.511], [1.393, 7.633, 16.404], [5.563, 6.617, 20.712], [4.445, 1.364, 20.999], [0.637, 4.868, 22.524], [5.838, 4.506, 14.351], [8.286, 10.115, 20.516], [7.033, 10.115, 22.099], [9.696, 4.865, 21.0], [8.328, 8.365, 22.472], [5.753, 2.575, 14.415], [0.637, 8.362, 22.525], [7.038, 5.544, 15.483], [6.036, 10.191, 18.5], [7.037, 1.455, 18.41], [9.728, 1.625, 16.13], [4.812, 9.99, 16.746], [7.121, 4.393, 17.155], [8.285, 6.615, 20.516], [0.312, 6.614, 20.705], [5.886, 4.865, 22.524], [4.455, 1.424, 18.723], [9.99, 8.116, 14.575], [4.449, 4.865, 20.995], [5.884, 1.364, 22.525], [3.031, 3.111, 20.512], [3.077, 1.367, 22.475], [4.643, 4.614, 18.818], [8.282, 3.119, 20.515], [0.342, 1.459, 18.92], [5.564, 10.116, 20.706], [5.446, 9.354, 14.174], [6.118, 1.086, 13.011], [2.268, 6.258, 14.447], [1.711, 1.395, 13.072], [8.823, 5.025, 14.85], [2.265, 6.157, 16.01], [3.573, 5.49, 18.153], [3.874, 1.38, 14.67], [9.41, 3.644, 16.847]]}, "structure_after_r2SCAN": {"cell_angstrom": [10.5, 10.5, 28.0], "elements": "O O O Si O O Si Si O O O O O O Si O O Si Si O O O Si O O Si Si Si Si O O O Si Si O O O O O O O O O Si O Si O O O O O O Si Si Si O Si O Si O Si O O Si O Si Si O O O O O O O Hf O O O Hf O O O Hf O O O O Hf Hf Hf O Hf Hf Hf O Hf Hf O Hf O Hf Hf O O O Hf Hf O O O O O Hf O O O Hf O O O Hf Hf O Hf O Hf Hf O O O O O O O O O Hf O O O O O O O La O O O O Be Be O La", "tags": "001010111011001110000110000011110101011110001100110011000111111100001100212122211211121222112121112111212212211112122212222121111112221122221212111111111", "positions_angstrom": [[1.993, 1.491, 9.067], [4.124, 2.274, 7.67], [4.516, 7.429, 13.446], [9.264, 4.665, 6.146], [8.767, 8.876, 10.41], [5.684, 2.677, 5.639], [6.154, 9.942, 8.932], [3.784, 3.982, 11.425], [0.052, 0.131, 11.381], [8.797, 4.752, 7.701], [6.814, 7.633, 15.312], [0.92, 5.942, 10.127], [2.145, 7.383, 8.13], [10.11, 0.345, 8.823], [6.669, 5.152, 11.046], [10.012, 9.788, 16.614], [3.591, 3.412, 9.935], [0.971, 0.713, 8.06], [4.201, 2.12, 6.065], [4.209, 0.537, 5.702], [8.827, 8.846, 6.156], [3.977, 2.725, 12.488], [10.135, 9.729, 10.103], [0.707, 1.694, 6.777], [6.186, 9.282, 6.135], [2.077, 8.446, 6.898], [9.853, 7.606, 6.466], [4.667, 9.713, 6.523], [3.261, 1.251, 12.98], [6.878, 9.375, 12.001], [7.592, 4.056, 11.869], [6.799, 4.767, 9.46], [0.854, 7.152, 9.095], [8.625, 2.888, 11.348], [7.365, 2.613, 7.77], [5.121, 4.905, 11.449], [4.688, 10.034, 8.112], [2.601, 8.882, 14.341], [2.168, 7.332, 12.056], [0.743, 8.573, 9.937], [3.801, 10.418, 12.376], [10.065, 7.369, 8.092], [2.804, 2.816, 5.492], [7.881, 3.848, 8.687], [6.021, 0.523, 10.139], [0.117, 1.223, 12.551], [1.689, 9.894, 7.502], [1.978, 3.761, 7.768], [0.099, 5.745, 12.67], [7.2, 6.696, 11.301], [3.549, 8.567, 6.222], [7.71, 10.076, 8.159], [6.681, 0.502, 11.624], [1.37, 5.943, 11.715], [2.926, 2.761, 8.637], [8.186, 3.61, 5.473], [1.425, 3.113, 6.383], [6.286, 8.463, 9.61], [8.625, 1.087, 14.963], [9.812, 0.58, 13.836], [7.329, 8.26, 10.837], [10.012, 2.688, 12.166], [8.018, 1.385, 11.437], [2.927, 7.464, 13.498], [9.304, 6.249, 5.729], [7.235, 2.443, 6.147], [7.643, 9.903, 6.548], [7.726, 0.898, 5.857], [8.89, 3.236, 9.8], [2.455, 4.741, 11.864], [0.268, 4.088, 5.813], [0.856, 7.983, 5.914], [8.186, 5.004, 22.312], [5.094, 2.67, 16.293], [1.642, 3.251, 21.936], [7.716, 10.263, 15.192], [8.183, 1.504, 22.308], [0.17, 10.252, 20.551], [9.556, 8.501, 20.837], [1.965, 5.364, 18.436], [9.801, 8.487, 18.748], [0.168, 3.253, 20.549], [0.776, 9.366, 15.132], [7.597, 2.334, 14.644], [3.481, 6.572, 16.782], [2.893, 10.259, 20.353], [1.763, 8.451, 18.582], [1.642, 10.252, 21.938], [1.642, 6.75, 21.932], [6.893, 6.751, 21.94], [10.091, 4.8, 18.686], [1.384, 3.488, 18.769], [4.308, 8.504, 20.834], [0.52, 10.111, 18.343], [2.936, 8.504, 22.304], [3.238, 8.542, 17.281], [8.309, 8.584, 16.364], [9.21, 6.804, 16.729], [6.889, 3.251, 21.937], [7.206, 9.048, 17.843], [0.304, 6.753, 18.066], [10.356, 6.237, 14.601], [0.493, 1.503, 22.364], [0.747, 5.253, 16.144], [2.936, 5.001, 22.303], [9.556, 1.502, 20.837], [5.801, 3.224, 18.132], [5.745, 8.505, 22.365], [5.418, 3.251, 20.546], [2.147, 2.725, 17.154], [2.04, 10.336, 16.771], [4.521, 8.701, 18.743], [3.484, 1.394, 16.668], [2.895, 6.753, 20.348], [1.24, 7.693, 16.276], [5.421, 6.753, 20.55], [4.304, 1.501, 20.837], [0.495, 5.004, 22.362], [5.717, 4.573, 14.23], [8.144, 10.252, 20.353], [6.891, 10.252, 21.937], [9.554, 5.002, 20.837], [8.187, 8.502, 22.31], [5.652, 2.648, 14.31], [0.495, 8.499, 22.363], [6.857, 5.664, 15.363], [5.899, 10.318, 18.37], [6.905, 1.586, 18.234], [9.591, 1.718, 16.066], [4.697, 10.09, 16.613], [6.958, 4.526, 17.031], [8.143, 6.752, 20.354], [0.171, 6.751, 20.543], [5.744, 5.002, 22.361], [4.334, 1.532, 18.582], [9.903, 8.191, 14.397], [4.307, 5.002, 20.832], [5.742, 1.501, 22.363], [2.889, 3.247, 20.35], [2.935, 1.503, 22.312], [4.498, 4.74, 18.666], [8.14, 3.255, 20.353], [0.177, 1.593, 18.764], [5.422, 10.253, 20.544], [5.302, 9.417, 14.122], [6.026, 1.09, 12.956], [2.162, 6.305, 14.363], [1.642, 1.428, 13.051], [8.638, 5.154, 14.745], [2.114, 6.236, 15.914], [3.429, 5.612, 18.014], [3.807, 1.385, 14.563], [9.225, 3.741, 16.728]]}, "run_times": ["melt and quench of 2 cells with the learned potential PET-MAD, 64 runs (153 atoms): 1,815 to 4,744 s each on 4 vCPUs (AMD EPYC, Intel Xeon).", "r²SCAN relaxation, 127 runs (153 atoms): 96 to 649 s each on 16 vCPUs (AMD EPYC, Intel Xeon).", "HSE06 single point, 4 runs (153 atoms): 370 to 755 s each on 16 vCPUs (AMD EPYC, Intel Xeon)."]}